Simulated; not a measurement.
{"formula": "MnB4", "space_group": "Pnnm", "property": "magnetocrystalline anisotropy and orbital moments", "method": {"name": "r²SCAN with spin–orbit coupling, in the projected form, by second variation, summed by tetrahedra, without the spins' canting", "program": "dft", "known_error": "On 20 ferromagnetic metals in our tests, given their measured structures and orders, it had the measured easy direction for 16 and the anisotropy constant within a factor of two for 10, but another order can reverse its sign. r²SCAN has no unique form for spins that can tilt. On 60 random magnets with small cells, in the DFT code but with smearing, older PAW data and coarser k-meshes, the spin–orbit part in its multicollinear form, which we trust less, differed from the projected form's by a median of 21%, and had the other sign for 6."}, "notes": ["The anisotropy is for 0 K, and includes the dipolar energy. We haven't tested the orbital moments against measurements.", "The remaining notes are on the crystal's structure and ground state.", "r²SCAN can give a metal moments that are too large, or that the real one lacks, and can choose the wrong order."], "structure": {"cell": {"a": 4.594, "b": 5.336, "c": 2.938}, "sites": [["Mn", "2a", 0, 0, 0], ["B", "4g", 0.1666, 0.3691, 0], ["B", "4g", 0.2345, 0.6835, 0]], "relaxed_in": "r²SCAN", "starting_structure": "a calculated one from the Materials Project"}, "values": {"anisotropy_constant_MJ_per_m3": 0.021, "anisotropy_energy_meV_per_magnetic_atom": 0.0047, "easy_axis": "c", "hard_axis": "a", "direction_is_clear_of_the_k_point_error": true, "orbital_moments_μB": {"spins along c": {"Mn": 0.0}, "spins along b": {"Mn": -0.009}}}, "ground_state": {"method": "r²SCAN", "program": "dft", "energy_above_hull_meV_per_atom": 0, "magnetic_order": "antiferromagnetic"}, "notes_on_the_results": {"notes": ["In the calculated order, spins are parallel out to 2.94 Å, and opposed in all of the Mn–Mn pairs at 3.81 Å and in none at 4.59 Å. The real crystal's pattern can be another.", "Spin–orbit coupling is added to the collinear state by second variation. In r²SCAN the spin moments within atomic spheres are Mn ±0.74 μB.", "The easiest direction is c. Spins along b cost 0.0047 meV per magnetic atom more, and along a, the hardest, 0.0186. The barrier between the first two is K = 0.0208 MJ/m³, to within about 0.0012 from the k-points and how they are summed.", "In meV per magnetic atom, the energy along b less that along c is made of −0.0025 from spin–orbit coupling in second variation with smearing, +0.0001 from removing the smearing and +0.0071 from the dipolar fields between the atoms (without a sample's shape). Half the change in each element's spin–orbit energy is Mn −0.0023, B +0.0000. That splits what two elements cause together equally between them, and would add up to the first part if second order were exact.", "Orbital moments are means over a site's atoms, projected on orthogonalised (Löwdin) atomic orbitals, in second variation, and positive where parallel to the atom's spin.", "The dipolar part is summed over the spin density of the run without spin–orbit coupling. It leaves out each atom's field on itself, taking an atom to be all the points that lie nearest to it. With touching spheres as the atoms, it would be +0.0084 meV per magnetic atom, in place of +0.0071.", "In its projected form, r²SCAN sees the spin density only along the direction that is being tested, so a tilt of the spins away from that direction has no exchange field. Symmetry lets the spins cant when they lie along some of these directions. The projected form leaves out the energy of that canting, which can exceed the whole anisotropy, and reverse its sign.", "The finest k-mesh has 2,304 points. The directions' energies are summed on it by tetrahedra, which have no smearing but converge more slowly with the k-mesh. The density, the spin and orbital moments and the elements' shares have a Gaussian smearing of 0.1 eV. The PAW data and the cutoff, of 528 eV, are the defaults of the DFT code.", "The remaining notes are on the crystal's structure and ground state.", "The crystal's relaxation began in space group P2_1/c with 20 atoms in the primitive cell, and ended within 0.03 Å of the higher symmetry of space group Pnnm."]}, "run_times": {"this_property": ["r²SCAN single point (20 atoms, 288 k-points, spin-polarised): 28 s on 4 vCPUs (Intel Xeon).", "NumPy and SciPy, dipolar sum over the spin density: 7 s on 4 vCPUs (Intel Xeon).", "r²SCAN single point with force-theorem magnetic anisotropy, continued from the converged state (20 atoms, 288 k-points, 2,304-point k-mesh for the non-self-consistent bands, spin-polarised): 5.8 min on 4 vCPUs (Intel Xeon).", "Together these used 26 vCPU-minutes."]}}